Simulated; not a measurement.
{"formula": "ScZrPSe", "space_group": "R3m", "property": "relaxed structure and formation energy", "method": {"name": "r²SCAN", "program": "dft", "known_error": "On compounds other than oxides and halides in our tests, it missed measured formation enthalpies by 0.06 eV per atom and volumes by 1.6% on average. Its competing phases and elements may have used any of our builds. Put on one zero, their energies agreed within 0.13 meV per atom in nine of ten, but about one magnetic run in fifty ended in another state."}, "notes": ["A learned potential took the relaxation's first steps, and DFT finished it. No distortion of lower symmetry was looked for, except any that an order of spins or orbitals brings, so the crystal may be unstable against one.", "The hull is built from a list of measured and predicted phases of these elements, in the same method. Most of those were relaxed by a learned potential and then loosely by DFT, which in a few left the potential's cell as it was.", "In our tests the cohesive energies of 22 transition metals missed by 0.4 eV per atom on average, and a compound carries its elements' errors in proportion.", "The states at the Fermi level are averaged over about 0.1 eV.", "Our list of phases has no other structure of this formula, so none was compared."], "structure": {"cell": {"a": 3.722, "c": 19.711}, "sites": [["Sc", "3a", 0, 0, 0], ["Zr", "3a", 0, 0, 0.1893], ["P", "3a", 0, 0, 0.5943], ["Se", "3a", 0, 0, 0.763]], "relaxed_in": "r²SCAN", "before_relaxation": {"source": "a calculated one from the Alexandria database", "space_group": "R3m", "cell": {"a": 3.72, "c": 19.829}, "sites": [["Sc", "3a", 0, 0, 0], ["Zr", "3a", 0, 0, 0.1887], ["P", "3a", 0, 0, 0.5946], ["Se", "3a", 0, 0, 0.7624]]}}, "values": {"formation_energy_eV_per_atom": -1.647, "energy_above_hull_meV_per_atom": 74, "cohesive_energy_eV_per_atom": 5.55, "band_gap_eV": 0.0, "states_at_fermi_level_per_eV_per_atom": 0.27, "unenhanced_sommerfeld_coefficient_mJ_per_K2_per_mol_of_atoms": 0.63, "density_g_per_cm3": 5.18, "volume_Å3_per_atom": 19.71, "magnetic_order": "none", "dimensions_of_bonding": 3, "is_polar": true, "nearest_neighbours_Å": {"Zr–P": 2.57, "Sc–P": 2.58, "Zr–Se": 2.82}, "neighbours": {"Sc": "3 P at 2.58 Å, 3 Se at 2.87 Å, 4 Zr (3 at 3.56 and 1 at 3.73 Å) and 6 Sc at 3.72 Å [ScP₃Se₃ trigonal prism]", "Zr": "3 P at 2.57 Å, 3 Se at 2.82 Å, 4 Sc (3 at 3.56 and 1 at 3.73 Å) and 6 Zr at 3.72 Å [ZrP₃Se₃ octahedron, angles 82 to 93°]", "P": "3 Zr at 2.57 Å and 3 Sc at 2.58 Å", "Se": "3 Zr at 2.82 Å and 3 Sc at 2.87 Å"}, "lowest_mixture_of_other_formulas": [{"formula": "Sc5Se6", "space_group": "C2/m", "share_of_atoms": 0.393, "formation_energy_eV_per_atom": -1.941, "structure_is_from": "Alexandria"}, {"formula": "ZrP", "space_group": "P6_3/mmc", "share_of_atoms": 0.286, "formation_energy_eV_per_atom": -1.557, "structure_is_from": "the Materials Project"}, {"formula": "Zr3P2", "space_group": "Pnma", "share_of_atoms": 0.179, "formation_energy_eV_per_atom": -1.387, "structure_is_by_analogy": true}, {"formula": "Sc2PSe", "space_group": "P6_3/mmc", "share_of_atoms": 0.143, "formation_energy_eV_per_atom": -1.861, "structure_is_by_analogy": true}], "energy_above_that_mixture_meV_per_atom": 74}, "notes_on_the_results": {"notes": ["Through its 3 P and 3 Se, Sc shares a face with 1 Zr, edges with 6 Sc and 3 Zr, and corners with 9 Zr. Through its 3 P and 3 Se, Zr shares a face with 1 Sc, edges with 3 Sc and 6 Zr, and corners with 9 Sc.", "The formation energy is relative to hcp Sc (ferromagnetic in r²SCAN, unlike the real metal; the moments lower that metal by about 40 meV per Sc atom), ω-Zr (lower in r²SCAN than its usual form), black P (measured enthalpies usually start from red P or else from white P, which lies higher) and trigonal Se.", "No lower state came from starting with parallel or opposed spins.", "It has no gap, as the valence and conduction bands overlap, by at least 0.48 eV."]}, "run_times": {"relaxation_and_ground_state": ["The learned potential PET-MAD, first guess at the structure, which DFT may not use (4 atoms): 9 s on 4 vCPUs (Intel Xeon).", "r²SCAN single point, 7 runs: from 6 s (4 atoms, 500 k-points, light settings) to 15 s (8 atoms, 256 k-points, spin-polarised, light settings) on 4 vCPUs (AMD EPYC), summing to 62 s.", "r²SCAN single point, 2 runs (8 atoms, spin-polarised, light settings): 8 s (250 k-points) and 8 s (256 k-points) on 16 vCPUs (AMD EPYC).", "r²SCAN relaxation (4 atoms, 500 k-points, 5 steps): 16 s on 4 vCPUs (AMD EPYC).", "r²SCAN relaxation (4 atoms, 2,916 k-points, 5 steps): 15 s on 16 vCPUs (AMD EPYC).", "r²SCAN single point with band energies, 3 runs (4 atoms, 578 k-points): from 7 s (bands at 16 k-points) to 16 s (bands at 300 k-points) on 4 vCPUs (AMD EPYC), summing to 31 s.", "r²SCAN single point with band energies (4 atoms, 578 k-points, bands at 1,032 k-points): 19 s on 16 vCPUs (AMD EPYC).", "Together these used 21 vCPU-minutes."]}}